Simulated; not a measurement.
{"material": "amorphous SiO₂/largely crystalline HfO₂ with an oxide layer of 50% Be and 50% Cs", "family": "dipole layers between amorphous silica and largely crystalline hafnia", "design": {"dopant": "Cs", "codopant": "Be", "share": 50}, "added_cations_1e14_per_cm2": {"Be": 3.63, "Cs": 3.63}, "method": "Learned potentials made this structure. NEP89 quenched the two films, and PET-MAD relaxed them, and then, with every mass set to 25 u, melted the middle of the stack at 5000 K, held it at 3200 K for 4.5 ps, cooled it to 1400 K in 9 ps and then to 100 K, and relaxed it. r²SCAN at 500 eV (PAW, Γ point, dipole correction) then relaxed it for up to 12 steps, towards 0.12 eV/Å. Atoms tagged 0 stayed where the potentials put them, and those tagged 2 moved as one body. The undoped stacks' and crystalline oxides' values were calculated beforehand in the DFT code, with the same PAW files. A threshold shift is the vacuum step of a blank, which is the same stack with a layer of HfO₂, less this stack's.", "check_against_measurements": "This method missed its check: for six elements, differences between mean shifts were 0.32 V off, where 0.25 was allowed and predicting no change gives 0.44. That supports a large change's direction, and not its size. The other quantities are unchecked. No measured shift was compared for Be. No measured shift was compared for Cs.", "limits": "There is no silicon channel, gate metal or fixed charge, and the layer was put at the interface by hand. The potentials have no explicit long-range electrostatics. PET-MAD's energies favour large dipoles more than r²SCAN's do, so it probably exaggerates differences between layers. The slab's free faces can set its gap. The melt's height is fixed by an assumed volume for each oxide, which the added thickness mostly repeats.", "note": "This is one small glass. Its step scatters from glass to glass by 0.6 to 1.2 V, depending on the layer, so only the mean of many is a prediction. A state's shares are as the DFT code divides it among the atoms, and another division would give other shares.", "zero_of_the_shifts": "The blank only adds HfO₂ to HfO₂, which should shift nothing, yet its vacuum step lies 0.26 ± 0.05 V from that of the stack with no layer, for an unknown cause. So the zero of these shifts is unsure by about that much, and those from the blank were mostly more negative than the measured ones.", "threshold_shift_of_all_cells_V": {"mean": -1.373, "standard_error": 0.101, "cells": 124, "mean_from_the_stack_with_no_layer": -1.105}, "r2SCAN": {"vacuum_step_hafnia_less_silica_eV": 0.564, "slab_gap_eV": 3.574, "highest_filled_state_shares": {"Si": 0.0, "O": 0.95, "Hf": 0.05, "Cs": 0.0, "Be": 0.0}, "lowest_empty_state_shares": {"Si": 0.13, "O": 0.58, "Hf": 0.04, "Cs": 0.22, "Be": 0.02}, "threshold_shift_V": -2.706, "largest_force_left_eV_per_angstrom": 0.116, "dopants": {"Be": {"effective_coordination_number": 2.91, "oxygen_bond_angstrom": 1.537, "share_of_its_oxygens_on_Si": 0.55, "share_of_its_oxygens_on_Hf": 0.45}, "Cs": {"effective_coordination_number": 5.56, "oxygen_bond_angstrom": 3.096, "share_of_its_oxygens_on_Si": 0.57, "share_of_its_oxygens_on_Hf": 0.43}}, "Si_O_Si_bridges": 45, "oxygens_on_one_Si": 6, "O_O_bonds": 0}, "structure_from_the_learned_potentials": {"cell_angstrom": [10.5, 10.5, 29.0], "elements": "Si Si O O O Si O Si Si O O Si O O Si O O O O O O Si O O Si Si Si Si O O O Si O O O O Si O Si O O O O O Si O O O Si O O Si O Si O O Si O O O Si O Si O O O O O Si O Si O Hf O Hf O O O O O O O O O Hf Hf Hf Hf O O O O O O O Hf Hf Hf O O O O O Hf Hf O O O O Hf O Hf O O O Hf O Hf Hf O Hf O O Hf O O O O Hf Hf Hf O Hf O O O O O Hf O Hf O O O Cs Be O O O Be Cs O O Cs O Be Be Cs", "tags": "11010011101110000100101101000010011000100000001101111100010111110011101111111111112121212122211211222122222122221212212212121221212111212111122211111111111111", "positions_angstrom": [[10.123, 5.208, 12.55], [5.731, 7.54, 9.43], [6.332, 1.3, 5.129], [3.831, 4.305, 11.771], [5.314, 8.679, 8.336], [4.929, 1.329, 5.982], [5.557, 3.51, 13.58], [8.088, 3.862, 10.549], [0.977, 0.055, 11.718], [9.841, 3.925, 6.856], [4.809, 1.909, 11.564], [8.724, 1.145, 11.946], [1.494, 3.024, 11.28], [1.359, 10.039, 5.375], [8.41, 9.022, 7.323], [3.289, 8.158, 5.556], [5.456, 6.79, 6.352], [9.122, 4.953, 11.251], [3.045, 9.826, 7.568], [9.927, 9.384, 6.894], [4.491, 6.643, 9.959], [8.284, 3.799, 7.317], [2.931, 1.872, 9.592], [0.733, 0.605, 10.19], [10.483, 0.13, 6.02], [9.842, 8.26, 12.617], [7.74, 1.018, 5.903], [6.879, 6.454, 7.046], [4.402, 2.863, 6.062], [0.426, 1.409, 6.89], [0.781, 9.009, 12.169], [3.821, 6.833, 6.335], [3.861, 0.31, 5.292], [7.776, 3.108, 14.954], [6.526, 3.944, 11.11], [8.003, 7.577, 6.718], [0.567, 2.962, 7.282], [3.082, 6.84, 7.813], [1.357, 2.102, 9.951], [7.867, 2.301, 6.89], [8.279, 9.181, 8.915], [9.19, 0.723, 5.149], [6.716, 6.516, 8.666], [3.444, 5.372, 5.708], [4.472, 10.071, 8.342], [1.948, 3.514, 6.708], [7.684, 1.279, 13.161], [4.363, 10.338, 9.96], [2.856, 9.693, 5.938], [9.068, 9.101, 13.713], [8.715, 2.423, 10.974], [3.455, 5.801, 8.997], [6.514, 8.279, 10.656], [7.853, 1.494, 14.771], [8.104, 3.951, 8.909], [0.556, 2.949, 8.9], [3.469, 4.04, 6.658], [10.268, 0.87, 12.475], [7.447, 10.14, 6.685], [9.072, 8.078, 11.195], [5.237, 3.46, 12.044], [2.596, 0.446, 11.91], [2.27, 4.47, 11.346], [1.266, 5.272, 12.315], [3.98, 4.497, 8.163], [5.157, 0.792, 7.516], [2.257, 5.286, 9.939], [8.023, 10.443, 11.116], [3.688, 1.06, 10.781], [7.414, 4.981, 6.622], [7.988, 8.987, 10.46], [9.98, 6.736, 13.148], [7.68, 6.369, 19.707], [9.45, 7.874, 20.126], [7.583, 1.269, 19.702], [3.957, 5.113, 18.144], [7.562, 7.799, 18.281], [9.749, 4.104, 16.351], [9.202, 0.793, 15.273], [9.441, 8.856, 16.337], [5.893, 2.616, 20.157], [9.325, 0.107, 19.693], [2.391, 9.565, 23.863], [5.845, 7.853, 20.245], [2.389, 2.881, 22.337], [2.437, 3.905, 18.748], [5.888, 8.13, 22.343], [9.491, 9.051, 18.296], [4.139, 6.727, 21.857], [7.208, 2.262, 17.928], [9.39, 9.561, 23.868], [7.638, 9.249, 22.05], [2.388, 1.505, 23.81], [2.423, 7.904, 20.222], [5.75, 4.209, 16.234], [4.141, 0.216, 23.435], [2.443, 9.177, 18.654], [9.599, 3.982, 18.319], [2.389, 6.755, 23.812], [0.639, 9.248, 22.047], [0.642, 6.728, 21.856], [4.039, 2.597, 18.22], [0.639, 3.998, 22.044], [5.889, 2.882, 22.337], [7.64, 0.214, 23.436], [2.387, 4.314, 23.864], [7.638, 6.729, 21.857], [0.79, 7.842, 18.212], [4.138, 1.478, 21.853], [7.64, 5.465, 23.436], [0.642, 1.477, 21.852], [9.389, 2.881, 22.337], [7.719, 4.889, 18.211], [5.89, 4.31, 23.866], [0.785, 2.589, 18.248], [4.139, 5.465, 23.438], [7.64, 1.477, 21.853], [5.843, 9.078, 18.665], [0.64, 5.464, 23.435], [9.39, 6.752, 23.81], [0.599, 1.196, 19.683], [4.14, 3.999, 22.049], [2.42, 5.358, 20.17], [9.389, 8.131, 22.341], [5.907, 0.058, 20.044], [4.142, 9.251, 22.046], [9.389, 1.501, 23.806], [9.81, 4.18, 13.703], [2.39, 8.131, 22.34], [4.182, 1.266, 19.73], [0.64, 0.216, 23.433], [0.786, 10.325, 18.104], [4.151, 6.452, 19.717], [9.485, 5.369, 19.891], [5.889, 9.559, 23.871], [5.868, 5.366, 19.778], [9.39, 4.312, 23.864], [2.419, 2.6, 20.268], [5.794, 3.926, 18.173], [9.302, 2.613, 20.026], [0.677, 6.519, 19.754], [5.89, 1.499, 23.804], [7.64, 3.999, 22.047], [5.886, 6.75, 23.812], [7.667, 6.559, 15.66], [6.222, 3.607, 14.958], [4.149, 7.852, 18.209], [7.409, 10.306, 17.974], [2.4, 0.123, 20.038], [7.032, 0.986, 17.055], [1.637, 6.234, 15.616], [4.166, 10.318, 18.185], [0.84, 5.119, 18.211], [1.449, 1.552, 15.595], [6.603, 0.864, 15.576], [9.173, 3.819, 15.029], [9.268, 9.725, 15.14], [5.433, 9.77, 13.207]]}, "structure_after_r2SCAN": {"cell_angstrom": [10.5, 10.5, 29.0], "elements": "Si Si O O O Si O Si Si O O Si O O Si O O O O O O Si O O Si Si Si Si O O O Si O O O O Si O Si O O O O O Si O O O Si O O Si O Si O O Si O O O Si O Si O O O O O Si O Si O Hf O Hf O O O O O O O O O Hf Hf Hf Hf O O O O O O O Hf Hf Hf O O O O O Hf Hf O O O O Hf O Hf O O O Hf O Hf Hf O Hf O O Hf O O O O Hf Hf Hf O Hf O O O O O Hf O Hf O O O Cs Be O O O Be Cs O O Cs O Be Be Cs", "tags": "11010011101110000100101101000010011000100000001101111100010111110011101111111111112121212122211211222122222122221212212212121221212111212111122211111111111111", "positions_angstrom": [[10.107, 5.222, 12.556], [5.727, 7.539, 9.434], [6.332, 1.3, 5.129], [3.806, 4.299, 11.744], [5.314, 8.679, 8.336], [4.929, 1.329, 5.982], [5.534, 3.568, 13.596], [8.063, 3.856, 10.558], [0.949, 0.048, 11.712], [9.841, 3.925, 6.856], [4.787, 1.901, 11.611], [8.69, 1.155, 11.947], [1.458, 3.039, 11.292], [1.359, 10.039, 5.375], [8.41, 9.022, 7.323], [3.289, 8.158, 5.556], [5.456, 6.79, 6.352], [9.082, 4.945, 11.271], [3.045, 9.826, 7.568], [9.927, 9.384, 6.894], [4.491, 6.626, 9.946], [8.284, 3.799, 7.317], [2.924, 1.887, 9.625], [0.724, 0.605, 10.181], [10.483, 0.13, 6.02], [9.796, 8.279, 12.634], [7.74, 1.018, 5.903], [6.879, 6.454, 7.046], [4.402, 2.863, 6.062], [0.426, 1.409, 6.89], [0.743, 9.011, 12.186], [3.821, 6.833, 6.335], [3.861, 0.31, 5.292], [7.804, 3.216, 14.916], [6.497, 3.931, 11.099], [8.003, 7.577, 6.718], [0.567, 2.962, 7.282], [3.082, 6.84, 7.813], [1.345, 2.105, 9.97], [7.867, 2.301, 6.89], [8.279, 9.181, 8.915], [9.19, 0.723, 5.149], [6.716, 6.516, 8.666], [3.444, 5.372, 5.708], [4.472, 10.071, 8.342], [1.948, 3.514, 6.708], [7.67, 1.344, 13.167], [4.362, 10.354, 9.949], [2.856, 9.693, 5.938], [9.042, 9.137, 13.733], [8.686, 2.408, 10.942], [3.448, 5.797, 8.998], [6.498, 8.28, 10.655], [7.878, 1.599, 14.776], [8.104, 3.951, 8.909], [0.556, 2.949, 8.9], [3.469, 4.04, 6.658], [10.238, 0.876, 12.444], [7.447, 10.14, 6.685], [9.047, 8.099, 11.2], [5.215, 3.463, 12.061], [2.57, 0.423, 11.899], [2.242, 4.48, 11.337], [1.236, 5.336, 12.252], [3.98, 4.497, 8.163], [5.157, 0.792, 7.516], [2.241, 5.273, 9.909], [7.963, 10.449, 11.136], [3.68, 1.054, 10.805], [7.414, 4.981, 6.622], [7.964, 9.003, 10.465], [9.911, 6.748, 13.142], [7.703, 6.54, 19.751], [9.485, 8.039, 20.146], [7.624, 1.434, 19.743], [3.998, 5.291, 18.172], [7.604, 7.965, 18.311], [9.726, 4.286, 16.383], [9.239, 0.888, 15.224], [9.513, 8.964, 16.354], [5.937, 2.782, 20.172], [9.366, 0.271, 19.712], [2.433, 9.721, 23.897], [5.896, 8.004, 20.272], [2.431, 3.037, 22.372], [2.469, 4.091, 18.786], [5.931, 8.286, 22.377], [9.52, 9.214, 18.341], [4.181, 6.882, 21.891], [7.249, 2.426, 17.951], [9.433, 9.717, 23.902], [7.681, 9.404, 22.084], [2.431, 1.661, 23.844], [2.464, 8.059, 20.248], [5.795, 4.313, 16.251], [4.183, 0.371, 23.469], [2.483, 9.356, 18.708], [9.614, 4.157, 18.382], [2.432, 6.911, 23.847], [0.682, 9.404, 22.081], [0.684, 6.883, 21.89], [4.074, 2.771, 18.257], [0.681, 4.154, 22.079], [5.932, 3.038, 22.372], [7.683, 0.37, 23.47], [2.429, 4.469, 23.898], [7.68, 6.884, 21.891], [0.819, 8.021, 18.263], [4.18, 1.633, 21.888], [7.682, 5.621, 23.47], [0.684, 1.632, 21.886], [9.432, 3.036, 22.371], [7.746, 5.073, 18.248], [5.933, 4.465, 23.901], [0.809, 2.771, 18.282], [4.181, 5.621, 23.472], [7.683, 1.632, 21.887], [5.887, 9.253, 18.717], [0.682, 5.62, 23.469], [9.432, 6.908, 23.844], [0.644, 1.369, 19.714], [4.182, 4.155, 22.083], [2.455, 5.516, 20.204], [9.432, 8.286, 22.376], [5.954, 0.221, 20.083], [4.185, 9.407, 22.08], [9.432, 1.656, 23.84], [9.893, 4.182, 13.72], [2.433, 8.287, 22.374], [4.22, 1.439, 19.768], [0.683, 0.371, 23.468], [0.83, 10.506, 18.13], [4.185, 6.622, 19.751], [9.514, 5.532, 19.938], [5.931, 9.715, 23.906], [5.897, 5.523, 19.815], [9.432, 4.467, 23.899], [2.454, 2.759, 20.286], [5.823, 4.091, 18.219], [9.332, 2.779, 20.048], [0.71, 6.686, 19.801], [5.933, 1.655, 23.839], [7.682, 4.155, 22.082], [5.929, 6.906, 23.846], [7.598, 6.694, 15.722], [6.236, 3.693, 14.98], [4.196, 8.037, 18.249], [7.454, 10.467, 17.987], [2.435, 0.284, 20.083], [7.05, 1.153, 17.1], [1.191, 6.602, 15.751], [4.205, 10.504, 18.224], [0.857, 5.297, 18.247], [1.475, 1.834, 15.683], [6.632, 1.002, 15.608], [9.2, 3.916, 15.059], [9.296, 9.813, 15.153], [5.522, 9.807, 13.423]]}, "run_times": ["melt and quench of 2 cells with the learned potential PET-MAD, 64 runs (158 atoms): 2,095 to 4,221 s each on 4 vCPUs (AMD EPYC, Intel Xeon).", "r²SCAN relaxation, 125 runs (158 atoms): 93 to 1,151 s each on 16 vCPUs (AMD EPYC, Intel Xeon).", "HSE06 single point, 4 runs (158 atoms): 336 to 896 s each on 16 vCPUs (AMD EPYC, Intel Xeon)."]}